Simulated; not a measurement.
{"formula": "Ti4WPd3", "space_group": "P4/mmm", "property": "orbital make-up of the electronic states", "method": {"name": "r²SCAN, with Löwdin's projections of the states", "program": "our DFT code", "known_error": "In our tests on 61 crystals, our DFT code and VASP agreed within 0.05 eV on a centre and 1 point on a share nine times in ten, but another choice of orbitals often changes a share by 10 to 60% of itself, and typically moves a centre by 0.1 eV, or by 0.3 for an early metal's d and 0.7 for a metal's p."}, "notes": ["Our DFT code projects the states on free atoms' orbitals, made orthogonal by Löwdin's method, and our own script averages over energy, so counts and shares are approximate.", "A shell's centre is the mean energy of the middle 80% of its filled states, over all its element's atoms, and its marks are the means around their 10% and 90% points. Its count includes its share of the bonds, so a formally empty shell has one too.", "Energies are from the Fermi level, and states are counted down to −12 eV, or −17 for Ti 3d and W 5d. A shell may have gaps between its marks, so its centre is a mean and needn't be a level. Weight in a distant band can pull a mark far out, and the centre too.", "Densities of states are of both spins, and are converged to about 5%, except beside narrow peaks and in dips. Those at the Fermi level are averaged over about 0.1 eV, so beside a steep edge they take in its tail.", "The rest of the states lies in shells that aren't named, such as most elements' outer s, or in no orbital, as between the atoms. Most metals' empty p shells aren't projected on, so their neighbours' counts and shares take in part of that weight.", "These states are calculated without spin–orbit coupling, which would split W 5d.", "The remaining notes are on the crystal's structure and ground state.", "r²SCAN can give a metal moments that are too large, or that the real one lacks, and can choose the wrong order."], "structure": {"cell": {"a": 3.088, "c": 13.266}, "sites": [["Ti", "2g", 0, 0, 0.1174], ["Ti", "2g", 0, 0, 0.3722], ["W", "1c", 0.5, 0.5, 0], ["Pd", "1d", 0.5, 0.5, 0.5], ["Pd", "2h", 0.5, 0.5, 0.2424]], "relaxed_in": "r²SCAN", "starting_structure": "a calculated one from the Alexandria database"}, "values": {"filled_shells": {"Ti 3d": {"electrons_per_atom": 2.8, "centre_eV": -1.92, "lower_mark_eV": -4.5, "upper_mark_eV": -0.3}, "W 5d": {"electrons_per_atom": 5.2, "centre_eV": -2.05, "lower_mark_eV": -4.0, "upper_mark_eV": -0.6}, "Pd 4d": {"electrons_per_atom": 9.2, "centre_eV": -3.85, "lower_mark_eV": -4.9, "upper_mark_eV": -2.3}}, "states_at_the_fermi_level_per_eV_per_atom": 0.83, "mean_states_per_eV_per_atom_in_ranges_from_the_fermi_level": {"−1.5 to 0 eV": 0.88, "−0.3 to 0 eV": 0.92, "0 to 0.3 eV": 0.88, "0 to 1.5 eV": 1.15}, "shares_at_the_fermi_level_percent": {"Ti 3d": 60, "Pd 4d": 13, "W 5d": 10, "the rest": 17}, "states_at_the_fermi_level_per_eV_per_atom_of_its_element": {"Ti 3d": 1.01, "W 5d": 0.65, "Pd 4d": 0.29}}, "ground_state": {"method": "r²SCAN", "program": "our DFT code", "energy_above_hull_meV_per_atom": 53, "magnetic_order": "antiferromagnetic"}, "notes_on_the_results": {"notes": ["Within 1.5 eV of the Fermi level the density of states, per eV and atom and averaged over about 0.1 eV, is highest (1.57) at +1.10 eV. Within 1.5 eV of the Fermi level it is lowest (0.62) at the lower end of that range."]}, "run_times": {"this_property": ["Our DFT code, r²SCAN single point with density of states (8 atoms, 432 k-points, 2,205-point k-mesh for the density of states, spin-polarised): 57 s on 16 vCPUs (AMD EPYC)."]}}